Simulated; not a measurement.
{"material": "IrGe on GaSb(110)", "family": "semiconductors under one contact", "design": {"semiconductor": "GaSb", "face": "(110)", "contact": "IrGe"}, "name": "IrGe on GaSb(110)", "semiconductor": "GaSb", "semiconductor_face": "(110)", "contact": "IrGe", "contact_structure": "MnP type", "contact_space_group": "Pnma", "spin": "none, so any magnetic order is left out", "terminating_element": null, "segregated_element": null, "method": "Periodic cells of alternating semiconductor and contact, each with two interfaces and its own orientation of the contact, which takes the strain. The learned potential PET-MAD chose each cell's endings and arrangement. Our DFT code then relaxed all but the semiconductor's middle in r²SCAN (PAW, 480 eV). A barrier joins r²SCAN's Fermi level to the bulk's HSE06 band edges through the electrostatic potential in that middle, with spin–orbit coupling in the valence edge. It and the interface energy are means of the cell's two interfaces. The interface energy is against the bulk semiconductor and the strained contact, whose strain energy is the learned potential's, at the chemical potentials given, and against the pure element for any added atoms. A relaxation has settled once its forces are under 0.12 eV/Å and the next step promises under 0.03 eV, or once they are under 0.35 eV/Å and two steps have gained under 0.03 eV.", "check_against_measurements": {"summary": "The calculated electron barriers were compared with 84 published values, for cleanly laid metals and a few silicides on 16 semiconductors, and their difference between two semiconductors under one contact was 0.42 eV off (root mean square), or 0.38 eV without two partly finished cases. Diamond, SiC, GaN and ZnO were then set aside, as their barriers had been 0.6 to 1.2 eV off in separate checks of changing the contact, and on the other eleven it was 0.30 eV off, against 0.58 eV for predicting none, with barriers that were 0.16 eV too low on average, and nearly 0.4 eV on ZnS, ZnTe and CdTe. The difference between two contacts on one III–V crystal was worse than predicting none, and so was that between two nitrides or other such compounds on Si or Ge. On Ge, counting a later comparison, six of the seven contacts that were calculated under 0.35 eV measure 0.49 to 0.60. The ordered alloys, InAs, GaSb, AlSb, AlP, BP, BAs, BeTe, CdSe, the polar faces of CdS, compound contacts on any of these but Si and Ge, hole barriers, interface energies and the effect of changing the face are unchecked.", "properties": {"electron barrier": {"bar": "missed, with an error in a change of 0.42 eV, against a bar of 0.40 and 1.50 for predicting no change, once two partly finished cases are counted", "least_change_taken_as_resolved": "0.45 eV"}}, "failed": {"a barrier's change between two contacts on one III–V crystal": "an error in a change of 0.22 eV, against a bar of 0.40 and 0.17 for predicting no change", "a barrier's change between two nitrides or other such compounds on Si or Ge": "an error in a change of 0.36 eV, against a bar of 0.40 and 0.26 for predicting no change"}}, "notes": ["every interface is clean and at 0 K; the search lets the outer 3 to 4 Å of each crystal mix, which for a reactive metal can take up most or all of the contact, as that may be only 11 Å thick", "the search is short and can miss the lowest arrangement, and the barriers have no image lowering or band bending", "the k-mesh is shifted to leave out the zone's centre, so states at a band's very edge aren't sampled; a negative barrier means that the Fermi level lies in the band, and its size is rough", "VASP supplied the band edges' small steps from the k-mesh to the true extrema, and the spin–orbit shift"], "electron_barrier_eV": 0.43, "hole_barrier_eV": 0.1, "hse06_band_gap_eV": 0.54, "interface_energy_J_per_m2": 0.67, "values_are": "means over the cells", "cells_without_a_result": 0, "barrier_standard_error_eV": 0.07, "barrier_standard_error_is": "from the 0.14 eV by which such a contact's cells usually scatter", "chemical_potentials_against_the_elements_eV": {"Ga": -0.23, "Sb": -0.23, "Ir": -0.33, "Ge": -0.33}, "cells": [{"contact_face": "(110)", "contact_strains_percent": [-1.7, -2.4], "area_angstrom2": 79.8, "formula": "Ga37Ge37Ir37Sb36", "electron_barrier_eV": 0.45, "hole_barrier_eV": 0.09, "interface_energy_J_per_m2": 0.58, "rough_electron_barriers_at_the_semiconductors_upper_and_lower_faces_from_the_field_in_its_middle_eV": [0.37, 0.53], "k_mesh": [4, 2, 1], "largest_force_eV_per_angstrom": 0.1, "relaxation_settled": true, "thickest_mixed_layer_angstrom": 0.8, "contact_atoms": 74, "contact_atoms_over_3.6_angstrom_from_the_semiconductors": 49, "structure_from_the_learned_potential": {"lattice_angstrom": [[0.0, 6.132, 0.0], [-13.008, 0.0, 0.0], [-2.303, 0.368, 40.639]], "species": ["Ge", "Ge", "Ge", "Ge", "Ir", "Ir", "Ir", "Ir", "Ge", "Ge", "Ge", "Ge", "Ir", "Ir", "Ir", "Ir", "Ge", "Ge", "Ga", "Ga", "Sb", "Ga", "Ga", "Sb", "Sb", "Sb", "Sb", "Ga", "Ga", "Sb", "Ga", "Ga", "Ga", "Ga", "Sb", "Sb", "Sb", "Sb", "Sb", "Sb", "Ga", "Ga", "Ga", "Sb", "Sb", "Sb", "Ga", "Ga", "Ga", "Sb", "Sb", "Sb", "Ga", "Ga", "Ga", "Sb", "Sb", "Sb", "Ga", "Ga", "Ga", "Sb", "Sb", "Sb", "Ga", "Ga", "Ga", "Sb", "Sb", "Sb", "Ga", "Ga", "Ga", "Sb", "Sb", "Ga", "Ga", "Sb", "Ga", "Ga", "Ga", "Sb", "Sb", "Ga", "Sb", "Sb", "Ga", "Sb", "Ga", "Sb", "Ir", "Ga", "Ge", "Ge", "Ge", "Ir", "Ir", "Ir", "Ir", "Ge", "Ge", "Ge", "Ge", "Ir", "Ir", "Ir", "Ir", "Ge", "Ge", "Ge", "Ge", "Ir", "Ir", "Ir", "Ir", "Ge", "Ge", "Ge", "Ge", "Ir", "Ir", "Ir", "Ir", "Ge", "Ge", "Ge", "Ge", "Ir", "Ir", "Ir", "Ir", "Ge", "Ge", "Ge", "Ge", "Ir", "Ir", "Ir", "Ir", "Ge", "Ge", "Ge", "Ge", "Ir", "Ir", "Ir", "Ir"], "cartesian_positions_angstrom": [[-5.524, 3.274, -16.676], [-12.071, 3.278, -16.562], [-9.333, 4.236, -16.303], [-2.881, 4.356, -16.114], [-6.943, 5.024, -15.715], [-3.707, 2.003, -15.645], [-0.509, 4.96, -15.518], [-10.299, 1.958, -15.567], [-1.332, 1.21, -15.154], [-7.894, 1.254, -15.05], [-5.124, 0.229, -14.789], [-11.699, 0.173, -14.587], [-9.403, 5.58, -14.226], [-6.009, 2.517, -14.082], [-2.851, 5.718, -13.878], [-12.66, 2.368, -13.738], [-10.424, 3.465, -13.645], [-3.742, 3.369, -13.538], [-7.527, 4.22, -13.437], [-0.868, 4.434, -13.06], [-1.9, 1.762, -12.274], [-4.304, 5.837, -11.916], [-8.822, 0.107, -11.884], [-6.425, 1.372, -11.8], [-10.948, 1.762, -11.694], [-0.04, 4.816, -10.043], [-8.682, 4.622, -9.743], [-1.966, 3.016, -9.743], [-6.499, 3.031, -9.716], [-4.239, 4.437, -9.698], [-10.967, 3.293, -9.578], [-0.013, 6.085, -7.664], [-4.318, 6.106, -7.613], [-8.678, 0.026, -7.585], [-2.148, 1.506, -7.583], [-10.874, 1.55, -7.577], [-6.492, 1.512, -7.556], [0.0, 4.599, -5.42], [-8.672, 4.599, -5.42], [-4.336, 4.599, -5.42], [-10.84, 3.066, -5.42], [-6.504, 3.066, -5.42], [-2.168, 3.066, -5.42], [-10.84, 1.533, -3.252], [-6.504, 1.533, -3.252], [-2.168, 1.533, -3.252], [-8.672, 0.0, -3.252], [-4.336, 0.0, -3.252], [0.0, 0.0, -3.252], [-8.672, 4.599, -1.084], [-4.336, 4.599, -1.084], [0.0, 4.599, -1.084], [-6.504, 3.066, -1.084], [-2.168, 3.066, -1.084], [-10.84, 3.066, -1.084], [-6.504, 1.533, 1.084], [-2.168, 1.533, 1.084], [-10.84, 1.533, 1.084], [-4.336, 0.0, 1.084], [0.0, 0.0, 1.084], [-8.672, 0.0, 1.084], [-4.336, 4.599, 3.252], [0.0, 4.599, 3.252], [-8.672, 4.599, 3.252], [-2.168, 3.066, 3.252], [-10.84, 3.066, 3.252], [-6.504, 3.066, 3.252], [-2.168, 1.533, 5.42], [-10.84, 1.533, 5.42], [-6.504, 1.533, 5.42], [0.0, 0.0, 5.42], [-8.672, 0.0, 5.42], [-4.336, 0.0, 5.42], [-8.631, 4.534, 7.512], [-0.022, 4.585, 7.555], [-10.837, 3.093, 7.532], [-2.214, 3.094, 7.58], [-4.37, 4.635, 7.679], [-6.475, 2.985, 7.704], [-8.586, -0.042, 9.602], [-13.027, 6.216, 9.624], [-10.785, 1.458, 9.587], [-2.206, 1.574, 9.753], [-4.375, 6.132, 9.923], [-6.54, 1.572, 10.06], [-8.684, 4.475, 11.774], [-10.913, 3.089, 11.601], [-12.924, 4.735, 11.792], [-1.939, 3.056, 11.934], [-4.05, 5.229, 12.539], [-7.262, 2.37, 12.482], [-5.03, 1.898, 13.291], [-11.473, 1.512, 13.41], [-8.43, 0.49, 13.491], [-2.121, 0.659, 13.713], [-6.108, 5.945, 14.143], [-3.002, 3.0, 14.102], [0.172, 5.885, 14.115], [-9.506, 2.812, 14.043], [-7.048, 3.597, 14.656], [-0.703, 3.622, 14.873], [-10.902, 4.649, 15.046], [-4.46, 4.645, 15.395], [-8.519, 5.344, 15.611], [-11.835, 2.297, 15.692], [-2.069, 5.412, 15.794], [-5.235, 2.326, 15.833], [-2.875, 1.641, 16.291], [-9.382, 1.567, 16.203], [-0.226, 0.57, 16.753], [-6.707, 0.53, 16.635], [-10.82, 5.951, 17.188], [-4.297, 6.012, 17.402], [-1.044, 2.902, 17.346], [-7.594, 2.887, 17.211], [-11.675, 3.672, 17.8], [-5.211, 3.666, 17.92], [-9.007, 4.666, 18.208], [-2.484, 4.64, 18.305], [-6.651, 5.426, 18.802], [-0.081, 5.404, 18.841], [-9.877, 2.347, 18.77], [-3.364, 2.339, 18.84], [-7.486, 1.612, 19.341], [-0.985, 1.57, 19.439], [-11.28, 0.599, 19.769], [-4.807, 0.572, 19.846], [-8.914, 5.973, 20.352], [-2.397, 5.947, 20.384], [-12.177, 2.908, 20.352], [-5.654, 2.889, 20.377], [-9.784, 3.649, 20.878], [-3.252, 3.629, 20.956], [-7.072, 4.659, 21.309], [-0.593, 4.665, 21.413], [-4.665, 5.407, 21.946], [-11.224, 5.392, 21.878], [-7.968, 2.352, 21.869], [-1.428, 2.334, 21.966], [-5.55, 1.598, 22.479], [-12.06, 1.579, 22.45], [-9.388, 0.585, 22.843], [-2.843, 0.564, 22.94], [-6.978, 5.98, 23.401], [-0.467, 5.994, 23.565], [-10.242, 2.86, 23.446], [-3.747, 2.933, 23.455]]}, "structure_relaxed_in_r2scan": {"lattice_angstrom": [[0.0, 6.132, 0.0], [-13.008, 0.0, 0.0], [-2.391, 0.35, 40.564]], "species": ["Ge", "Ge", "Ge", "Ge", "Ir", "Ir", "Ir", "Ir", "Ge", "Ge", "Ge", "Ge", "Ir", "Ir", "Ir", "Ir", "Ge", "Ge", "Ga", "Ga", "Sb", "Ga", "Ga", "Sb", "Sb", "Sb", "Sb", "Ga", "Ga", "Sb", "Ga", "Ga", "Ga", "Ga", "Sb", "Sb", "Sb", "Sb", "Sb", "Sb", "Ga", "Ga", "Ga", "Sb", "Sb", "Sb", "Ga", "Ga", "Ga", "Sb", "Sb", "Sb", "Ga", "Ga", "Ga", "Sb", "Sb", "Sb", "Ga", "Ga", "Ga", "Sb", "Sb", "Sb", "Ga", "Ga", "Ga", "Sb", "Sb", "Sb", "Ga", "Ga", "Ga", "Sb", "Sb", "Ga", "Ga", "Sb", "Ga", "Ga", "Ga", "Sb", "Sb", "Ga", "Sb", "Sb", "Ga", "Sb", "Ga", "Sb", "Ir", "Ga", "Ge", "Ge", "Ge", "Ir", "Ir", "Ir", "Ir", "Ge", "Ge", "Ge", "Ge", "Ir", "Ir", "Ir", "Ir", "Ge", "Ge", "Ge", "Ge", "Ir", "Ir", "Ir", "Ir", "Ge", "Ge", "Ge", "Ge", "Ir", "Ir", "Ir", "Ir", "Ge", "Ge", "Ge", "Ge", "Ir", "Ir", "Ir", "Ir", "Ge", "Ge", "Ge", "Ge", "Ir", "Ir", "Ir", "Ir", "Ge", "Ge", "Ge", "Ge", "Ir", "Ir", "Ir", "Ir"], "cartesian_positions_angstrom": [[-5.491, 3.331, -16.64], [-12.04, 3.305, -16.554], [-9.343, 4.216, -16.292], [-2.853, 4.336, -16.119], [-6.956, 5.032, -15.689], [-3.684, 2.0, -15.642], [-0.499, 4.999, -15.534], [-10.282, 1.963, -15.553], [-1.323, 1.203, -15.152], [-7.882, 1.218, -15.052], [-5.144, 0.248, -14.774], [-11.703, 0.193, -14.558], [-9.423, 5.584, -14.225], [-6.01, 2.524, -14.106], [-2.854, 5.719, -13.899], [-12.651, 2.385, -13.732], [-10.387, 3.444, -13.619], [-3.726, 3.36, -13.55], [-7.535, 4.211, -13.416], [-0.835, 4.474, -13.074], [-1.92, 1.745, -12.295], [-4.331, 5.818, -11.93], [-8.856, 0.136, -11.912], [-6.433, 1.374, -11.817], [-11.011, 1.753, -11.658], [-0.068, 4.831, -10.047], [-8.697, 4.627, -9.775], [-1.986, 2.988, -9.754], [-6.515, 3.039, -9.728], [-4.248, 4.432, -9.703], [-10.99, 3.299, -9.554], [-0.022, 6.081, -7.65], [-4.323, 6.11, -7.612], [-8.683, 0.019, -7.594], [-2.147, 1.502, -7.577], [-10.881, 1.543, -7.571], [-6.502, 1.516, -7.57], [0.0, 4.599, -5.42], [-8.672, 4.599, -5.42], [-4.336, 4.599, -5.42], [-10.84, 3.066, -5.42], [-6.504, 3.066, -5.42], [-2.168, 3.066, -5.42], [-10.84, 1.533, -3.252], [-6.504, 1.533, -3.252], [-2.168, 1.533, -3.252], [-8.672, 0.0, -3.252], [-4.336, 0.0, -3.252], [0.0, 0.0, -3.252], [-8.672, 4.599, -1.084], [-4.336, 4.599, -1.084], [0.0, 4.599, -1.084], [-6.504, 3.066, -1.084], [-2.168, 3.066, -1.084], [-10.84, 3.066, -1.084], [-6.504, 1.533, 1.084], [-2.168, 1.533, 1.084], [-10.84, 1.533, 1.084], [-4.336, 0.0, 1.084], [0.0, 0.0, 1.084], [-8.672, 0.0, 1.084], [-4.336, 4.599, 3.252], [0.0, 4.599, 3.252], [-8.672, 4.599, 3.252], [-2.168, 3.066, 3.252], [-10.84, 3.066, 3.252], [-6.504, 3.066, 3.252], [-2.168, 1.533, 5.42], [-10.84, 1.533, 5.42], [-6.504, 1.533, 5.42], [0.0, 0.0, 5.42], [-8.672, 0.0, 5.42], [-4.336, 0.0, 5.42], [-8.618, 4.534, 7.516], [-0.015, 4.597, 7.574], [-10.83, 3.1, 7.538], [-2.209, 3.096, 7.582], [-4.37, 4.631, 7.666], [-6.464, 2.965, 7.711], [-8.579, -0.033, 9.609], [-13.01, 6.241, 9.64], [-10.766, 1.488, 9.622], [-2.205, 1.578, 9.767], [-4.367, 6.121, 9.906], [-6.519, 1.584, 10.071], [-8.618, 4.546, 11.814], [-10.86, 3.154, 11.64], [-12.92, 4.762, 11.818], [-1.943, 3.084, 11.942], [-3.991, 5.19, 12.514], [-7.231, 2.407, 12.48], [-5.017, 1.896, 13.313], [-11.435, 1.499, 13.425], [-8.432, 0.535, 13.504], [-2.124, 0.606, 13.729], [-6.087, 5.902, 14.05], [-2.957, 2.938, 14.154], [0.192, 5.888, 14.156], [-9.484, 2.858, 14.054], [-7.044, 3.584, 14.709], [-0.663, 3.622, 14.855], [-10.902, 4.626, 15.099], [-4.466, 4.62, 15.369], [-8.498, 5.358, 15.6], [-11.793, 2.3, 15.695], [-2.07, 5.379, 15.811], [-5.232, 2.291, 15.83], [-2.881, 1.582, 16.336], [-9.345, 1.589, 16.221], [-0.223, 0.588, 16.73], [-6.716, 0.534, 16.672], [-10.804, 5.981, 17.171], [-4.339, 5.998, 17.38], [-1.053, 2.91, 17.304], [-7.567, 2.903, 17.257], [-11.684, 3.684, 17.806], [-5.194, 3.664, 17.907], [-9.025, 4.663, 18.201], [-2.498, 4.632, 18.304], [-6.68, 5.402, 18.807], [-0.092, 5.41, 18.793], [-9.894, 2.33, 18.746], [-3.358, 2.334, 18.842], [-7.512, 1.593, 19.364], [-0.973, 1.584, 19.403], [-11.311, 0.599, 19.766], [-4.832, 0.59, 19.805], [-8.95, 5.972, 20.331], [-2.41, 5.975, 20.345], [-12.169, 2.913, 20.351], [-5.681, 2.91, 20.336], [-9.779, 3.637, 20.861], [-3.269, 3.641, 20.937], [-7.104, 4.66, 21.295], [-0.62, 4.662, 21.362], [-4.701, 5.402, 21.888], [-11.244, 5.374, 21.864], [-7.972, 2.341, 21.877], [-1.435, 2.318, 21.915], [-5.567, 1.593, 22.414], [-12.082, 1.566, 22.436], [-9.423, 0.597, 22.803], [-2.9, 0.594, 22.875], [-7.018, 5.999, 23.375], [-0.528, 6.0, 23.512], [-10.268, 2.876, 23.425], [-3.774, 2.944, 23.421]]}}, {"contact_face": "(010)", "contact_strains_percent": [3.8, -2.4], "area_angstrom2": 106.4, "formula": "Ga54Ge54Ir56Sb52", "electron_barrier_eV": 0.34, "hole_barrier_eV": 0.19, "interface_energy_J_per_m2": 0.72, "k_mesh": [4, 2, 1], "largest_force_eV_per_angstrom": 0.066, "relaxation_settled": true, "thickest_mixed_layer_angstrom": 0.1, "contact_atoms": 110, "contact_atoms_over_3.6_angstrom_from_the_semiconductors": 79, "structure_from_the_learned_potential": {"lattice_angstrom": [[0.0, 6.132, 0.0], [-17.344, 0.0, 0.0], [-8.267, 0.237, 44.645]], "species": ["Ge", "Ge", "Ge", "Ir", "Ge", "Ir", "Ir", "Ir", "Ir", "Ge", "Ge", "Ir", "Ge", "Ge", "Ge", "Ir", "Ge", "Ir", "Ir", "Ir", "Ge", "Ge", "Ir", "Ir", "Ga", "Ir", "Ga", "Sb", "Sb", "Ga", "Ga", "Ga", "Sb", "Sb", "Ga", "Sb", "Sb", "Sb", "Sb", "Ga", "Ga", "Ga", "Sb", "Ga", "Ga", "Sb", "Ga", "Sb", "Ga", "Sb", "Sb", "Sb", "Sb", "Sb", "Ga", "Ga", "Ga", "Ga", "Sb", "Sb", "Sb", "Sb", "Ga", "Ga", "Ga", "Ga", "Sb", "Sb", "Sb", "Sb", "Ga", "Ga", "Ga", "Ga", "Sb", "Sb", "Sb", "Sb", "Ga", "Ga", "Ga", "Ga", "Sb", "Sb", "Sb", "Sb", "Ga", "Ga", "Ga", "Ga", "Sb", "Sb", "Sb", "Sb", "Ga", "Ga", "Ga", "Ga", "Ga", "Sb", "Sb", "Sb", "Ga", "Sb", "Ga", "Ga", "Sb", "Ga", "Sb", "Ga", "Ga", "Ga", "Sb", "Sb", "Ga", "Sb", "Ga", "Sb", "Sb", "Sb", "Ga", "Ga", "Sb", "Ga", "Ga", "Sb", "Sb", "Sb", "Ga", "Ga", "Ir", "Ga", "Ir", "Ir", "Ge", "Ge", "Ge", "Ir", "Ge", "Ir", "Ge", "Ir", "Ir", "Ge", "Ir", "Ir", "Ir", "Ir", "Ge", "Ir", "Ge", "Ir", "Ge", "Ge", "Ge", "Ge", "Ge", "Ge", "Ge", "Ge", "Ge", "Ge", "Ir", "Ir", "Ir", "Ir", "Ir", "Ir", "Ir", "Ir", "Ir", "Ge", "Ge", "Ge", "Ir", "Ir", "Ir", "Ge", "Ge", "Ge", "Ge", "Ge", "Ge", "Ge", "Ge", "Ge", "Ir", "Ir", "Ir", "Ir", "Ir", "Ir", "Ir", "Ir", "Ir", "Ge", "Ge", "Ge", "Ir", "Ir", "Ir", "Ge", "Ge", "Ge", "Ge", "Ge", "Ge", "Ge", "Ge", "Ge", "Ir", "Ir", "Ir", "Ir", "Ir", "Ir"], "cartesian_positions_angstrom": [[-2.17, 4.059, -16.024], [-10.821, 0.205, -15.903], [-5.148, 0.147, -15.924], [-15.485, 2.409, -15.946], [-13.785, 4.146, -15.861], [-9.706, 2.523, -15.837], [-6.829, 1.916, -15.864], [-0.998, 1.728, -15.873], [-3.957, 2.407, -15.849], [-7.835, 4.263, -15.814], [-16.527, 0.019, -15.827], [-12.611, 1.879, -15.776], [-2.794, 0.947, -14.318], [-8.642, 1.044, -14.252], [-17.219, 3.141, -14.276], [-3.914, 4.878, -14.245], [-14.365, 1.034, -14.191], [-9.682, 4.957, -14.172], [-1.013, 5.31, -14.193], [-12.554, 5.462, -14.152], [-5.777, 3.261, -14.074], [-11.501, 3.179, -14.011], [-6.735, 5.63, -13.89], [-15.481, 4.889, -13.877], [-2.338, 3.683, -12.83], [-9.704, 2.48, -12.553], [-8.156, 4.503, -12.239], [-15.526, 2.417, -12.217], [-10.834, 0.147, -12.174], [-17.08, 6.052, -12.16], [-4.718, 5.857, -12.149], [-13.735, 4.905, -12.122], [-6.877, 1.773, -12.056], [-2.285, 1.355, -11.59], [-10.605, 2.934, -10.24], [-4.456, 4.632, -9.761], [-17.327, 4.719, -9.754], [-12.937, 4.397, -9.701], [-8.64, 4.643, -9.647], [-2.202, 3.239, -9.669], [-6.548, 3.03, -9.608], [-15.23, 3.112, -9.575], [-10.832, 1.627, -7.758], [-12.928, 6.136, -7.625], [-4.33, 6.134, -7.579], [-2.188, 1.576, -7.579], [-0.044, 0.022, -7.555], [-15.182, 1.451, -7.557], [-8.711, 0.082, -7.519], [-6.491, 1.487, -7.512], [-13.008, 4.599, -5.42], [-8.672, 4.599, -5.42], [-4.336, 4.599, -5.42], [0.0, 4.599, -5.42], [-10.84, 3.066, -5.42], [-6.504, 3.066, -5.42], [-2.168, 3.066, -5.42], [-15.176, 3.066, -5.42], [-10.84, 1.533, -3.252], [-6.504, 1.533, -3.252], [-2.168, 1.533, -3.252], [-15.176, 1.533, -3.252], [-8.672, 0.0, -3.252], [-4.336, 0.0, -3.252], [0.0, 0.0, -3.252], [-13.008, 0.0, -3.252], [-8.672, 4.599, -1.084], [-4.336, 4.599, -1.084], [0.0, 4.599, -1.084], [-13.008, 4.599, -1.084], [-6.504, 3.066, -1.084], [-2.168, 3.066, -1.084], [-15.176, 3.066, -1.084], [-10.84, 3.066, -1.084], [-6.504, 1.533, 1.084], [-2.168, 1.533, 1.084], [-15.176, 1.533, 1.084], [-10.84, 1.533, 1.084], [-4.336, 0.0, 1.084], [0.0, 0.0, 1.084], [-13.008, 0.0, 1.084], [-8.672, 0.0, 1.084], [-4.336, 4.599, 3.252], [0.0, 4.599, 3.252], [-13.008, 4.599, 3.252], [-8.672, 4.599, 3.252], [-2.168, 3.066, 3.252], [-15.176, 3.066, 3.252], [-10.84, 3.066, 3.252], [-6.504, 3.066, 3.252], [-2.168, 1.533, 5.42], [-15.176, 1.533, 5.42], [-10.84, 1.533, 5.42], [-6.504, 1.533, 5.42], [0.0, 0.0, 5.42], [-13.008, 0.0, 5.42], [-8.672, 0.0, 5.42], [-4.336, 0.0, 5.42], [-6.538, 3.195, 7.443], [-4.279, 4.565, 7.526], [-8.736, 4.634, 7.604], [-12.993, 4.572, 7.609], [-15.203, 3.054, 7.62], [-0.032, 4.61, 7.64], [-10.845, 3.006, 7.657], [-2.13, 2.986, 7.668], [-6.491, 1.538, 9.435], [-4.26, 0.12, 9.532], [-15.198, 1.37, 9.717], [-12.959, 6.112, 9.779], [-8.645, 0.05, 9.777], [-0.144, 6.108, 9.877], [-10.818, 1.585, 9.962], [-2.207, 1.681, 10.018], [-6.333, 3.108, 11.485], [-4.412, 4.874, 11.786], [-15.214, 2.915, 11.807], [-13.081, 4.536, 11.934], [-8.427, 4.63, 11.942], [-0.053, 4.372, 12.023], [-10.689, 3.229, 12.205], [-2.457, 3.087, 12.649], [-5.533, 1.164, 13.106], [-7.494, 5.791, 14.222], [-13.384, 5.766, 14.276], [-1.968, 0.035, 14.274], [-15.001, 1.918, 14.362], [-9.342, 1.798, 14.392], [-16.506, 4.519, 14.521], [-10.67, 4.34, 14.608], [-3.575, 2.033, 14.621], [-4.748, 4.173, 14.786], [-15.082, 5.732, 16.15], [-9.288, 5.704, 16.181], [-2.356, 3.387, 16.255], [-5.299, 1.279, 16.309], [-8.224, 3.428, 16.34], [-12.196, 5.203, 16.33], [-13.986, 3.451, 16.366], [-6.418, 5.158, 16.328], [-11.119, 1.27, 16.407], [-0.629, 5.219, 16.374], [-3.488, 5.728, 16.362], [-16.88, 1.293, 16.442], [-12.203, 2.715, 17.99], [-6.446, 2.632, 17.982], [-0.639, 2.74, 17.999], [-3.559, 2.105, 18.08], [-16.148, 4.443, 18.063], [-15.106, 2.093, 18.117], [-10.375, 4.422, 18.07], [-9.331, 2.075, 18.112], [-7.601, 0.352, 18.077], [-4.652, 4.358, 18.084], [-13.381, 0.392, 18.092], [-1.794, 0.427, 18.136], [-11.147, 1.356, 19.839], [-16.928, 1.361, 19.851], [-5.372, 1.343, 19.828], [-14.007, 3.463, 19.879], [-2.46, 3.44, 19.85], [-8.236, 3.436, 19.875], [-15.146, 5.75, 19.888], [-3.594, 5.737, 19.841], [-9.36, 5.736, 19.888], [-12.233, 5.177, 19.776], [-0.676, 5.178, 19.798], [-6.464, 5.15, 19.788], [-12.196, 2.67, 21.629], [-0.641, 2.678, 21.625], [-6.408, 2.656, 21.628], [-10.429, 4.382, 21.637], [-16.212, 4.399, 21.647], [-4.644, 4.402, 21.628], [-9.298, 2.083, 21.631], [-15.08, 2.097, 21.621], [-3.525, 2.098, 21.629], [-13.287, 0.352, 21.624], [-1.748, 0.358, 21.614], [-7.498, 0.339, 21.634], [-11.133, 1.333, 23.412], [-16.918, 1.339, 23.406], [-5.331, 1.331, 23.414], [-14.026, 3.43, 23.413], [-2.47, 3.418, 23.419], [-8.235, 3.415, 23.416], [-15.14, 5.737, 23.42], [-3.568, 5.72, 23.412], [-9.358, 5.719, 23.396], [-12.251, 5.168, 23.425], [-0.698, 5.177, 23.407], [-6.456, 5.158, 23.438], [-12.192, 2.667, 25.202], [-0.639, 2.678, 25.18], [-6.394, 2.665, 25.19], [-10.409, 4.393, 25.181], [-16.225, 4.408, 25.188], [-4.59, 4.407, 25.223], [-9.306, 2.074, 25.203], [-15.091, 2.109, 25.2], [-3.504, 2.097, 25.243], [-13.306, 0.366, 25.204], [-1.738, 0.35, 25.221], [-7.532, 0.365, 25.189], [-11.14, 1.314, 26.974], [-16.924, 1.394, 26.99], [-5.337, 1.293, 26.935], [-14.045, 3.454, 26.959], [-2.429, 3.429, 27.034], [-8.219, 3.393, 26.956], [-15.16, 5.771, 26.952], [-3.561, 5.726, 27.072], [-9.341, 5.701, 26.973], [-12.26, 5.149, 27.025], [-0.664, 5.198, 27.022], [-6.456, 5.141, 26.951]]}, "structure_relaxed_in_r2scan": {"lattice_angstrom": [[0.0, 6.132, 0.0], [-17.344, 0.0, 0.0], [-8.208, 0.211, 44.418]], "species": ["Ge", "Ge", "Ge", "Ir", "Ge", "Ir", "Ir", "Ir", "Ir", "Ge", "Ge", "Ir", "Ge", "Ge", "Ge", "Ir", "Ge", "Ir", "Ir", "Ir", "Ge", "Ge", "Ir", "Ir", "Ga", "Ir", "Ga", "Sb", "Sb", "Ga", "Ga", "Ga", "Sb", "Sb", "Ga", "Sb", "Sb", "Sb", "Sb", "Ga", "Ga", "Ga", "Sb", "Ga", "Ga", "Sb", "Ga", "Sb", "Ga", "Sb", "Sb", "Sb", "Sb", "Sb", "Ga", "Ga", "Ga", "Ga", "Sb", "Sb", "Sb", "Sb", "Ga", "Ga", "Ga", "Ga", "Sb", "Sb", "Sb", "Sb", "Ga", "Ga", "Ga", "Ga", "Sb", "Sb", "Sb", "Sb", "Ga", "Ga", "Ga", "Ga", "Sb", "Sb", "Sb", "Sb", "Ga", "Ga", "Ga", "Ga", "Sb", "Sb", "Sb", "Sb", "Ga", "Ga", "Ga", "Ga", "Ga", "Sb", "Sb", "Sb", "Ga", "Sb", "Ga", "Ga", "Sb", "Ga", "Sb", "Ga", "Ga", "Ga", "Sb", "Sb", "Ga", "Sb", "Ga", "Sb", "Sb", "Sb", "Ga", "Ga", "Sb", "Ga", "Ga", "Sb", "Sb", "Sb", "Ga", "Ga", "Ir", "Ga", "Ir", "Ir", "Ge", "Ge", "Ge", "Ir", "Ge", "Ir", "Ge", "Ir", "Ir", "Ge", "Ir", "Ir", "Ir", "Ir", "Ge", "Ir", "Ge", "Ir", "Ge", "Ge", "Ge", "Ge", "Ge", "Ge", "Ge", "Ge", "Ge", "Ge", "Ir", "Ir", "Ir", "Ir", "Ir", "Ir", "Ir", "Ir", "Ir", "Ge", "Ge", "Ge", "Ir", "Ir", "Ir", "Ge", "Ge", "Ge", "Ge", "Ge", "Ge", "Ge", "Ge", "Ge", "Ir", "Ir", "Ir", "Ir", "Ir", "Ir", "Ir", "Ir", "Ir", "Ge", "Ge", "Ge", "Ir", "Ir", "Ir", "Ge", "Ge", "Ge", "Ge", "Ge", "Ge", "Ge", "Ge", "Ge", "Ir", "Ir", "Ir", "Ir", "Ir", "Ir"], "cartesian_positions_angstrom": [[-2.194, 4.087, -15.931], [-10.888, 0.331, -15.845], [-5.194, 0.211, -15.863], [-15.624, 2.463, -15.844], [-13.868, 4.154, -15.814], [-9.79, 2.576, -15.739], [-6.922, 1.932, -15.807], [-1.113, 1.799, -15.79], [-4.049, 2.451, -15.797], [-7.884, 4.247, -15.756], [-16.644, 0.106, -15.737], [-12.739, 1.927, -15.767], [-2.908, 0.969, -14.294], [-8.686, 1.073, -14.191], [-17.332, 3.184, -14.132], [-3.959, 4.87, -14.216], [-14.45, 1.072, -14.165], [-9.739, 4.994, -14.181], [-1.096, 5.391, -14.008], [-12.602, 5.552, -14.161], [-5.827, 3.275, -14.039], [-11.62, 3.258, -14.045], [-6.784, 5.659, -13.851], [-15.549, 4.909, -13.85], [-2.426, 3.696, -12.738], [-9.844, 2.553, -12.596], [-8.21, 4.493, -12.257], [-15.524, 2.441, -12.165], [-10.92, 0.204, -12.18], [-16.967, 6.022, -12.082], [-4.809, 5.843, -12.124], [-13.754, 4.885, -12.136], [-6.885, 1.801, -12.022], [-2.335, 1.245, -11.62], [-10.559, 2.959, -10.22], [-4.448, 4.582, -9.77], [-17.28, 4.728, -9.716], [-12.904, 4.415, -9.709], [-8.58, 4.649, -9.632], [-2.147, 3.211, -9.726], [-6.537, 2.977, -9.566], [-15.184, 3.111, -9.533], [-10.82, 1.636, -7.762], [-12.906, 6.132, -7.626], [-4.308, 6.11, -7.595], [-2.185, 1.592, -7.596], [-0.04, 0.05, -7.53], [-15.16, 1.439, -7.532], [-8.712, 0.078, -7.509], [-6.476, 1.449, -7.478], [-13.008, 4.599, -5.42], [-8.672, 4.599, -5.42], [-4.336, 4.599, -5.42], [0.0, 4.599, -5.42], [-10.84, 3.066, -5.42], [-6.504, 3.066, -5.42], [-2.168, 3.066, -5.42], [-15.176, 3.066, -5.42], [-10.84, 1.533, -3.252], [-6.504, 1.533, -3.252], [-2.168, 1.533, -3.252], [-15.176, 1.533, -3.252], [-8.672, 0.0, -3.252], [-4.336, 0.0, -3.252], [0.0, 0.0, -3.252], [-13.008, 0.0, -3.252], [-8.672, 4.599, -1.084], [-4.336, 4.599, -1.084], [0.0, 4.599, -1.084], [-13.008, 4.599, -1.084], [-6.504, 3.066, -1.084], [-2.168, 3.066, -1.084], [-15.176, 3.066, -1.084], [-10.84, 3.066, -1.084], [-6.504, 1.533, 1.084], [-2.168, 1.533, 1.084], [-15.176, 1.533, 1.084], [-10.84, 1.533, 1.084], [-4.336, 0.0, 1.084], [0.0, 0.0, 1.084], [-13.008, 0.0, 1.084], [-8.672, 0.0, 1.084], [-4.336, 4.599, 3.252], [0.0, 4.599, 3.252], [-13.008, 4.599, 3.252], [-8.672, 4.599, 3.252], [-2.168, 3.066, 3.252], [-15.176, 3.066, 3.252], [-10.84, 3.066, 3.252], [-6.504, 3.066, 3.252], [-2.168, 1.533, 5.42], [-15.176, 1.533, 5.42], [-10.84, 1.533, 5.42], [-6.504, 1.533, 5.42], [0.0, 0.0, 5.42], [-13.008, 0.0, 5.42], [-8.672, 0.0, 5.42], [-4.336, 0.0, 5.42], [-6.522, 3.188, 7.444], [-4.276, 4.577, 7.544], [-8.716, 4.632, 7.604], [-13.002, 4.556, 7.606], [-15.206, 3.035, 7.636], [-0.021, 4.614, 7.659], [-10.837, 3.032, 7.611], [-2.123, 3.0, 7.673], [-6.498, 1.57, 9.469], [-4.289, 0.116, 9.575], [-15.184, 1.344, 9.736], [-12.947, 6.055, 9.799], [-8.629, 0.036, 9.786], [-0.129, 6.08, 9.93], [-10.822, 1.539, 9.837], [-2.201, 1.664, 10.015], [-6.392, 3.14, 11.531], [-4.45, 4.905, 11.839], [-15.202, 2.917, 11.812], [-13.026, 4.514, 12.007], [-8.492, 4.662, 12.002], [-0.086, 4.348, 12.062], [-10.672, 3.076, 12.065], [-2.552, 3.018, 12.614], [-5.568, 1.227, 13.167], [-7.543, 5.873, 14.313], [-13.367, 5.817, 14.327], [-1.902, 0.161, 14.325], [-15.004, 1.952, 14.392], [-9.47, 1.863, 14.322], [-16.456, 4.617, 14.537], [-10.568, 4.335, 14.794], [-3.625, 2.05, 14.71], [-4.746, 4.207, 14.849], [-15.06, 5.75, 16.224], [-9.28, 5.798, 16.302], [-2.362, 3.467, 16.304], [-5.329, 1.285, 16.373], [-8.23, 3.486, 16.411], [-12.197, 5.228, 16.37], [-13.988, 3.464, 16.394], [-6.418, 5.183, 16.38], [-11.158, 1.32, 16.399], [-0.592, 5.257, 16.395], [-3.456, 5.753, 16.367], [-16.864, 1.352, 16.422], [-12.233, 2.734, 18.018], [-6.465, 2.675, 18.016], [-0.65, 2.764, 18.01], [-3.578, 2.118, 18.028], [-16.146, 4.418, 18.079], [-15.126, 2.101, 18.122], [-10.412, 4.411, 18.101], [-9.359, 2.118, 18.109], [-7.579, 0.433, 18.127], [-4.623, 4.368, 18.094], [-13.357, 0.443, 18.124], [-1.787, 0.49, 18.145], [-11.16, 1.341, 19.83], [-16.927, 1.345, 19.832], [-5.357, 1.339, 19.827], [-14.017, 3.498, 19.883], [-2.473, 3.476, 19.826], [-8.235, 3.485, 19.882], [-15.12, 5.774, 19.842], [-3.56, 5.774, 19.815], [-9.328, 5.778, 19.821], [-12.22, 5.175, 19.771], [-0.67, 5.188, 19.75], [-6.427, 5.153, 19.762], [-12.205, 2.706, 21.577], [-0.662, 2.711, 21.554], [-6.423, 2.696, 21.576], [-10.416, 4.416, 21.587], [-16.215, 4.414, 21.589], [-4.63, 4.411, 21.593], [-9.324, 2.101, 21.577], [-15.102, 2.11, 21.58], [-3.54, 2.115, 21.583], [-13.294, 0.397, 21.592], [-1.743, 0.398, 21.569], [-7.51, 0.398, 21.583], [-11.144, 1.355, 23.354], [-16.935, 1.366, 23.343], [-5.345, 1.335, 23.345], [-14.045, 3.482, 23.34], [-2.48, 3.439, 23.365], [-8.253, 3.453, 23.347], [-15.153, 5.765, 23.35], [-3.564, 5.752, 23.365], [-9.349, 5.751, 23.346], [-12.25, 5.191, 23.357], [-0.703, 5.195, 23.335], [-6.455, 5.174, 23.327], [-12.22, 2.708, 25.134], [-0.663, 2.72, 25.124], [-6.402, 2.695, 25.103], [-10.411, 4.396, 25.092], [-16.223, 4.423, 25.109], [-4.607, 4.418, 25.139], [-9.323, 2.084, 25.118], [-15.114, 2.12, 25.103], [-3.516, 2.099, 25.186], [-13.307, 0.405, 25.103], [-1.719, 0.376, 25.143], [-7.514, 0.387, 25.086], [-11.146, 1.3, 26.832], [-16.917, 1.38, 26.867], [-5.369, 1.297, 26.819], [-14.043, 3.496, 26.815], [-2.447, 3.508, 26.894], [-8.24, 3.452, 26.819], [-15.121, 5.796, 26.847], [-3.538, 5.783, 26.99], [-9.316, 5.745, 26.859], [-12.216, 5.147, 26.923], [-0.632, 5.202, 26.983], [-6.446, 5.153, 26.878]]}}, {"contact_face": "(001)", "contact_strains_percent": [5.0, -4.6], "area_angstrom2": 79.8, "formula": "Ga38Ge40Ir44Sb36", "electron_barrier_eV": 0.48, "hole_barrier_eV": 0.06, "interface_energy_J_per_m2": 0.66, "rough_electron_barriers_at_the_semiconductors_upper_and_lower_faces_from_the_field_in_its_middle_eV": [0.55, 0.41], "k_mesh": [4, 4, 1], "largest_force_eV_per_angstrom": 0.099, "relaxation_settled": true, "thickest_mixed_layer_angstrom": 0.4, "contact_atoms": 84, "contact_atoms_over_3.6_angstrom_from_the_semiconductors": 57, "structure_from_the_learned_potential": {"lattice_angstrom": [[4.336, 6.132, 0.0], [-8.672, 6.132, 0.0], [-5.755, 0.181, 42.716]], "species": ["Ir", "Ir", "Ir", "Ir", "Ge", "Ge", "Ge", "Ge", "Ge", "Ge", "Ge", "Ge", "Ir", "Ir", "Ir", "Ga", "Ir", "Ir", "Ir", "Sb", "Ga", "Ga", "Sb", "Ga", "Sb", "Sb", "Ga", "Sb", "Ga", "Ga", "Sb", "Sb", "Ga", "Ga", "Sb", "Sb", "Ga", "Sb", "Sb", "Sb", "Ga", "Ga", "Ga", "Sb", "Sb", "Sb", "Ga", "Ga", "Ga", "Sb", "Sb", "Sb", "Ga", "Ga", "Ga", "Sb", "Sb", "Sb", "Ga", "Ga", "Ga", "Sb", "Sb", "Sb", "Ga", "Ga", "Ga", "Sb", "Sb", "Sb", "Ga", "Ga", "Ga", "Sb", "Sb", "Sb", "Ga", "Ga", "Ga", "Ga", "Ga", "Sb", "Ga", "Sb", "Sb", "Sb", "Sb", "Ga", "Sb", "Ga", "Ga", "Ir", "Ir", "Ga", "Ir", "Ir", "Ir", "Ir", "Ge", "Ge", "Ge", "Ge", "Ge", "Ge", "Ge", "Ge", "Ir", "Ir", "Ir", "Ir", "Ir", "Ir", "Ir", "Ir", "Ge", "Ge", "Ge", "Ge", "Ge", "Ge", "Ge", "Ge", "Ir", "Ir", "Ir", "Ir", "Ir", "Ir", "Ir", "Ir", "Ge", "Ge", "Ge", "Ge", "Ge", "Ge", "Ge", "Ge", "Ir", "Ir", "Ir", "Ir", "Ir", "Ir", "Ir", "Ir", "Ge", "Ge", "Ge", "Ge", "Ge", "Ge", "Ge", "Ge", "Ir", "Ir", "Ir", "Ir"], "cartesian_positions_angstrom": [[-0.814, 5.88, -16.405], [-2.935, 2.834, -16.4], [-7.291, 5.885, -16.4], [-5.123, 9.003, -16.307], [-2.759, 9.575, -15.902], [-4.964, 6.61, -15.884], [-0.5, 3.382, -15.673], [1.507, 6.524, -15.556], [0.008, 0.66, -14.623], [-2.366, 6.68, -14.678], [-4.198, 3.614, -14.468], [2.273, 3.691, -14.374], [-3.86, 10.364, -13.881], [-1.893, 4.427, -13.805], [-0.114, 7.346, -13.726], [-6.014, 5.37, -13.765], [-4.533, 7.443, -13.553], [0.255, 2.728, -13.38], [2.448, 5.94, -13.312], [-2.342, 8.599, -12.511], [0.077, 5.202, -12.397], [-3.563, 5.548, -12.345], [-2.321, 2.223, -12.319], [-4.137, 11.852, -11.874], [-6.605, 7.71, -11.862], [-4.304, 4.686, -9.856], [-2.159, 9.291, -9.835], [-0.014, 4.584, -9.778], [-2.212, 3.076, -9.751], [2.128, 3.048, -9.654], [-4.386, 10.689, -9.566], [-2.133, 7.696, -7.665], [-0.009, 6.112, -7.61], [-4.302, 6.15, -7.612], [2.141, 7.661, -7.602], [-6.494, 7.636, -7.534], [-0.01, 0.049, -7.514], [-4.336, 4.599, -5.42], [-4.336, 10.731, -5.42], [0.0, 4.599, -5.42], [-2.168, 9.198, -5.42], [-6.504, 9.198, -5.42], [-2.168, 3.066, -5.42], [-2.168, 7.665, -3.252], [-6.504, 7.665, -3.252], [-2.168, 1.533, -3.252], [-4.336, 6.132, -3.252], [-4.336, 12.264, -3.252], [0.0, 6.132, -3.252], [-4.336, 4.599, -1.084], [-4.336, 10.731, -1.084], [0.0, 4.599, -1.084], [-2.168, 9.198, -1.084], [-6.504, 9.198, -1.084], [-2.168, 3.066, -1.084], [-2.168, 7.665, 1.084], [-6.504, 7.665, 1.084], [-2.168, 1.533, 1.084], [-4.336, 6.132, 1.084], [4.336, 6.132, 1.084], [0.0, 6.132, 1.084], [-4.336, 4.599, 3.252], [-4.336, 10.731, 3.252], [0.0, 4.599, 3.252], [-2.168, 9.198, 3.252], [-6.504, 9.198, 3.252], [-2.168, 3.066, 3.252], [-2.168, 7.665, 5.42], [-6.504, 7.665, 5.42], [-2.168, 1.533, 5.42], [-4.336, 6.132, 5.42], [4.336, 6.132, 5.42], [0.0, 6.132, 5.42], [-0.002, 4.608, 7.542], [-4.338, 4.556, 7.572], [-4.342, 10.72, 7.591], [-6.508, 9.217, 7.58], [-2.153, 3.06, 7.602], [-2.192, 9.17, 7.66], [-0.055, 6.338, 9.517], [-4.32, 6.17, 9.649], [-6.501, 7.653, 9.708], [-4.303, 12.204, 9.776], [-2.128, 1.556, 9.793], [-2.214, 7.741, 9.967], [-0.026, 4.89, 11.701], [-4.726, 4.837, 11.983], [-1.648, 2.757, 12.15], [-4.193, 11.112, 12.276], [-6.323, 8.184, 12.314], [-2.336, 7.409, 12.848], [2.001, 4.362, 13.29], [-0.071, 1.353, 13.389], [0.188, 8.722, 13.393], [-2.527, 4.723, 13.516], [-6.435, 6.044, 13.674], [-4.315, 8.847, 13.762], [-0.212, 6.343, 13.868], [2.262, 6.598, 14.424], [-2.089, 9.795, 14.467], [-4.181, 6.45, 14.55], [0.119, 3.466, 14.566], [-5.745, 10.031, 15.564], [-7.834, 6.948, 15.635], [-3.333, 3.814, 15.701], [-1.398, 7.047, 15.884], [-1.09, 4.614, 16.273], [-5.457, 7.62, 16.347], [0.986, 7.538, 16.344], [-3.368, 10.61, 16.359], [3.177, 6.059, 16.835], [-1.082, 9.257, 16.843], [0.998, 2.967, 16.92], [-3.355, 6.015, 16.92], [0.822, 5.419, 17.702], [-3.557, 8.537, 17.68], [-1.411, 2.408, 17.626], [-5.806, 5.52, 17.661], [0.203, 8.202, 18.72], [-4.186, 11.278, 18.736], [-1.944, 5.115, 18.75], [-6.275, 8.175, 18.745], [-2.196, 7.602, 19.492], [2.122, 4.491, 19.544], [-4.384, 4.542, 19.465], [-0.04, 1.487, 19.497], [-0.024, 6.077, 20.029], [-4.358, 9.14, 20.037], [-2.211, 3.001, 20.008], [-6.569, 6.046, 20.018], [2.395, 6.644, 20.8], [-1.943, 9.72, 20.786], [0.201, 3.585, 20.827], [-4.135, 6.651, 20.772], [-1.396, 7.027, 21.865], [-5.717, 10.072, 21.9], [-3.567, 3.952, 21.838], [-7.9, 7.026, 21.871], [1.027, 7.606, 22.631], [-3.293, 10.675, 22.635], [-1.132, 4.563, 22.652], [-5.484, 7.593, 22.629], [3.206, 6.071, 23.177], [-1.134, 9.138, 23.165], [1.036, 3.006, 23.195], [-3.323, 6.066, 23.13], [0.811, 5.484, 23.916], [-3.538, 8.528, 23.901], [-1.414, 2.43, 23.888], [-5.711, 5.472, 23.959], [0.184, 8.224, 25.034], [-4.093, 11.229, 24.977], [-1.995, 5.116, 24.976], [-6.233, 8.17, 25.002], [-2.261, 7.52, 25.783], [2.165, 4.559, 25.799], [-4.352, 4.577, 25.833], [-0.025, 1.485, 25.678]]}, "structure_relaxed_in_r2scan": {"lattice_angstrom": [[4.336, 6.132, 0.0], [-8.672, 6.132, 0.0], [-5.764, 0.244, 42.7]], "species": ["Ir", "Ir", "Ir", "Ir", "Ge", "Ge", "Ge", "Ge", "Ge", "Ge", "Ge", "Ge", "Ir", "Ir", "Ir", "Ga", "Ir", "Ir", "Ir", "Sb", "Ga", "Ga", "Sb", "Ga", "Sb", "Sb", "Ga", "Sb", "Ga", "Ga", "Sb", "Sb", "Ga", "Ga", "Sb", "Sb", "Ga", "Sb", "Sb", "Sb", "Ga", "Ga", "Ga", "Sb", "Sb", "Sb", "Ga", "Ga", "Ga", "Sb", "Sb", "Sb", "Ga", "Ga", "Ga", "Sb", "Sb", "Sb", "Ga", "Ga", "Ga", "Sb", "Sb", "Sb", "Ga", "Ga", "Ga", "Sb", "Sb", "Sb", "Ga", "Ga", "Ga", "Sb", "Sb", "Sb", "Ga", "Ga", "Ga", "Ga", "Ga", "Sb", "Ga", "Sb", "Sb", "Sb", "Sb", "Ga", "Sb", "Ga", "Ga", "Ir", "Ir", "Ga", "Ir", "Ir", "Ir", "Ir", "Ge", "Ge", "Ge", "Ge", "Ge", "Ge", "Ge", "Ge", "Ir", "Ir", "Ir", "Ir", "Ir", "Ir", "Ir", "Ir", "Ge", "Ge", "Ge", "Ge", "Ge", "Ge", "Ge", "Ge", "Ir", "Ir", "Ir", "Ir", "Ir", "Ir", "Ir", "Ir", "Ge", "Ge", "Ge", "Ge", "Ge", "Ge", "Ge", "Ge", "Ir", "Ir", "Ir", "Ir", "Ir", "Ir", "Ir", "Ir", "Ge", "Ge", "Ge", "Ge", "Ge", "Ge", "Ge", "Ge", "Ir", "Ir", "Ir", "Ir"], "cartesian_positions_angstrom": [[-0.812, 5.876, -16.382], [-2.93, 2.829, -16.388], [-7.292, 5.842, -16.443], [-5.173, 8.985, -16.22], [-2.763, 9.521, -15.875], [-5.009, 6.596, -15.839], [-0.523, 3.365, -15.634], [1.506, 6.522, -15.518], [0.058, 0.557, -14.61], [-2.335, 6.634, -14.609], [-4.183, 3.59, -14.424], [2.22, 3.685, -14.255], [-3.854, 10.328, -13.853], [-1.868, 4.382, -13.76], [-0.124, 7.354, -13.685], [-6.004, 5.343, -13.716], [-4.559, 7.475, -13.564], [0.189, 2.585, -13.341], [2.461, 5.953, -13.273], [-2.352, 8.58, -12.482], [0.104, 5.181, -12.424], [-3.595, 5.528, -12.358], [-2.337, 2.213, -12.256], [-4.108, 11.858, -11.873], [-6.591, 7.683, -11.845], [-4.328, 4.703, -9.847], [-2.163, 9.282, -9.807], [-0.013, 4.596, -9.787], [-2.22, 3.098, -9.718], [2.123, 3.059, -9.655], [-4.393, 10.702, -9.558], [-2.14, 7.687, -7.648], [-0.003, 6.114, -7.605], [-4.31, 6.15, -7.601], [2.142, 7.667, -7.589], [-6.494, 7.644, -7.544], [-0.012, 0.053, -7.505], [-4.336, 4.599, -5.42], [-4.336, 10.731, -5.42], [0.0, 4.599, -5.42], [-2.168, 9.198, -5.42], [-6.504, 9.198, -5.42], [-2.168, 3.066, -5.42], [-2.168, 7.665, -3.252], [-6.504, 7.665, -3.252], [-2.168, 1.533, -3.252], [-4.336, 6.132, -3.252], [-4.336, 12.264, -3.252], [0.0, 6.132, -3.252], [-4.336, 4.599, -1.084], [-4.336, 10.731, -1.084], [0.0, 4.599, -1.084], [-2.168, 9.198, -1.084], [-6.504, 9.198, -1.084], [-2.168, 3.066, -1.084], [-2.168, 7.665, 1.084], [-6.504, 7.665, 1.084], [-2.168, 1.533, 1.084], [-4.336, 6.132, 1.084], [4.336, 6.132, 1.084], [0.0, 6.132, 1.084], [-4.336, 4.599, 3.252], [-4.336, 10.731, 3.252], [0.0, 4.599, 3.252], [-2.168, 9.198, 3.252], [-6.504, 9.198, 3.252], [-2.168, 3.066, 3.252], [-2.168, 7.665, 5.42], [-6.504, 7.665, 5.42], [-2.168, 1.533, 5.42], [-4.336, 6.132, 5.42], [4.336, 6.132, 5.42], [0.0, 6.132, 5.42], [-0.004, 4.602, 7.537], [-4.354, 4.551, 7.561], [-4.358, 10.692, 7.554], [-6.527, 9.185, 7.59], [-2.158, 3.064, 7.594], [-2.203, 9.165, 7.648], [-0.08, 6.32, 9.513], [-4.346, 6.171, 9.623], [-6.537, 7.668, 9.758], [-4.32, 12.191, 9.704], [-2.148, 1.535, 9.764], [-2.243, 7.732, 9.957], [0.032, 4.876, 11.693], [-4.707, 4.762, 11.929], [-1.433, 2.682, 12.107], [-4.168, 11.042, 12.185], [-6.552, 8.292, 12.385], [-2.352, 7.456, 12.809], [2.073, 4.52, 13.342], [-0.138, 1.144, 13.495], [0.345, 8.645, 13.097], [-2.471, 4.675, 13.448], [-6.386, 6.026, 13.556], [-4.35, 8.787, 13.71], [-0.26, 6.393, 13.825], [2.133, 6.701, 14.472], [-2.327, 9.934, 14.553], [-4.195, 6.432, 14.521], [0.23, 3.371, 14.556], [-5.746, 10.074, 15.59], [-7.631, 6.856, 15.641], [-3.269, 3.78, 15.588], [-1.434, 7.069, 15.835], [-1.057, 4.596, 16.265], [-5.394, 7.704, 16.375], [0.932, 7.524, 16.422], [-3.469, 10.542, 16.605], [3.263, 6.187, 16.789], [-1.065, 9.337, 16.681], [0.997, 2.926, 16.921], [-3.376, 5.98, 16.843], [0.905, 5.365, 17.669], [-3.41, 8.405, 17.728], [-1.401, 2.432, 17.625], [-5.777, 5.513, 17.667], [0.102, 8.3, 18.702], [-4.312, 11.412, 18.82], [-1.934, 5.117, 18.724], [-6.238, 8.178, 18.771], [-2.242, 7.53, 19.634], [2.055, 4.432, 19.601], [-4.349, 4.58, 19.488], [0.012, 1.566, 19.555], [0.011, 6.159, 19.977], [-4.328, 9.231, 20.014], [-2.224, 2.969, 19.972], [-6.574, 6.03, 20.016], [2.392, 6.655, 20.776], [-1.938, 9.737, 20.769], [0.106, 3.663, 20.859], [-4.224, 6.689, 20.809], [-1.291, 6.984, 21.93], [-5.653, 10.062, 21.933], [-3.533, 3.961, 21.839], [-7.862, 7.045, 21.896], [1.073, 7.642, 22.647], [-3.249, 10.696, 22.669], [-1.138, 4.548, 22.735], [-5.484, 7.581, 22.695], [3.224, 6.084, 23.157], [-1.13, 9.145, 23.137], [1.078, 3.048, 23.191], [-3.289, 6.091, 23.139], [0.84, 5.502, 23.917], [-3.529, 8.544, 23.916], [-1.377, 2.419, 23.94], [-5.666, 5.468, 24.006], [0.185, 8.261, 25.018], [-4.107, 11.271, 24.976], [-2.034, 5.156, 25.031], [-6.263, 8.23, 25.038], [-2.274, 7.571, 25.83], [2.16, 4.589, 25.852], [-4.368, 4.61, 25.906], [-0.066, 1.48, 25.743]]}}, {"contact_face": "(100)", "contact_strains_percent": [-2.4, -3.0], "area_angstrom2": 106.4, "formula": "Ga54Ge43Ir46Sb52", "electron_barrier_eV": 0.46, "hole_barrier_eV": 0.08, "interface_energy_J_per_m2": 0.71, "k_mesh": [4, 2, 1], "largest_force_eV_per_angstrom": 0.201, "relaxation_settled": true, "thickest_mixed_layer_angstrom": 0.0, "contact_atoms": 89, "contact_atoms_over_3.6_angstrom_from_the_semiconductors": 57, "structure_from_the_learned_potential": {"lattice_angstrom": [[0.0, 6.132, 0.0], [-17.344, 0.0, 0.0], [-7.433, 0.168, 41.108]], "species": ["Ge", "Ge", "Ge", "Ge", "Ge", "Ge", "Ge", "Ge", "Ge", "Ge", "Ir", "Ir", "Ir", "Ir", "Ir", "Ir", "Ir", "Ir", "Ir", "Ir", "Ge", "Ge", "Ge", "Ga", "Ga", "Ga", "Sb", "Sb", "Sb", "Sb", "Ga", "Sb", "Sb", "Ga", "Sb", "Ga", "Sb", "Ga", "Ga", "Ga", "Sb", "Ga", "Ga", "Sb", "Sb", "Sb", "Ga", "Sb", "Sb", "Sb", "Sb", "Ga", "Ga", "Ga", "Ga", "Sb", "Sb", "Sb", "Sb", "Ga", "Ga", "Ga", "Ga", "Sb", "Sb", "Sb", "Sb", "Ga", "Ga", "Ga", "Ga", "Sb", "Sb", "Sb", "Sb", "Ga", "Ga", "Ga", "Ga", "Sb", "Sb", "Sb", "Sb", "Ga", "Ga", "Ga", "Ga", "Sb", "Sb", "Sb", "Sb", "Ga", "Ga", "Ga", "Ga", "Ga", "Ga", "Sb", "Sb", "Ga", "Sb", "Sb", "Ga", "Sb", "Ga", "Ga", "Ga", "Sb", "Sb", "Ga", "Sb", "Ga", "Ga", "Sb", "Ga", "Sb", "Sb", "Sb", "Ga", "Sb", "Sb", "Ga", "Ga", "Ga", "Sb", "Ga", "Sb", "Ga", "Ga", "Ir", "Ir", "Ir", "Ir", "Ir", "Ir", "Ge", "Ge", "Ge", "Ge", "Ge", "Ge", "Ge", "Ge", "Ge", "Ge", "Ir", "Ir", "Ir", "Ir", "Ir", "Ir", "Ir", "Ir", "Ir", "Ir", "Ge", "Ge", "Ge", "Ge", "Ge", "Ge", "Ge", "Ge", "Ge", "Ge", "Ir", "Ir", "Ir", "Ir", "Ir", "Ir", "Ir", "Ir", "Ir", "Ir", "Ge", "Ge", "Ge", "Ge", "Ge", "Ge", "Ge", "Ge", "Ge", "Ge", "Ir", "Ir", "Ir", "Ir", "Ir", "Ir", "Ir", "Ir", "Ir", "Ir"], "cartesian_positions_angstrom": [[-3.368, 2.575, -15.704], [-10.275, 2.605, -15.756], [-13.691, 2.593, -15.685], [-6.798, 2.577, -15.633], [-17.201, 2.646, -15.6], [-5.063, 5.582, -14.997], [-8.581, 5.673, -14.938], [-11.985, 5.561, -14.96], [-1.709, 5.732, -14.847], [-15.352, 5.708, -14.841], [-17.194, 0.874, -13.893], [-8.662, 3.248, -13.928], [-4.983, 3.323, -13.906], [-15.28, 3.356, -13.86], [-6.733, 0.84, -13.851], [-11.917, 3.309, -13.906], [-10.353, 0.89, -13.854], [-1.855, 3.372, -13.791], [-13.55, 0.94, -13.764], [-3.551, 0.914, -13.731], [-17.222, 4.51, -13.119], [-6.85, 4.616, -13.103], [-3.526, 4.828, -12.697], [-13.562, 4.785, -12.725], [-10.216, 4.775, -12.789], [-5.373, 1.804, -11.958], [-8.497, 1.504, -11.987], [-15.229, 1.713, -11.877], [-11.816, 1.704, -11.879], [-2.066, 1.774, -11.763], [-17.361, 0.194, -11.406], [-8.641, 4.556, -10.066], [-4.332, 4.79, -9.926], [-6.32, 2.949, -9.914], [-12.997, 4.769, -9.893], [-10.894, 3.153, -9.629], [-17.32, 4.518, -9.567], [-15.019, 3.145, -9.59], [-2.319, 3.193, -9.522], [-8.642, 6.015, -7.748], [-6.535, 1.554, -7.639], [-4.38, 6.156, -7.615], [-12.988, 6.138, -7.599], [-10.799, 1.49, -7.583], [-15.152, 1.522, -7.542], [-2.188, 1.514, -7.526], [-17.336, 0.048, -7.518], [-13.008, 4.599, -5.42], [-8.672, 4.599, -5.42], [-4.336, 4.599, -5.42], [0.0, 4.599, -5.42], [-10.84, 3.066, -5.42], [-6.504, 3.066, -5.42], [-2.168, 3.066, -5.42], [-15.176, 3.066, -5.42], [-10.84, 1.533, -3.252], [-6.504, 1.533, -3.252], [-2.168, 1.533, -3.252], [-15.176, 1.533, -3.252], [-8.672, 0.0, -3.252], [-4.336, 0.0, -3.252], [0.0, 0.0, -3.252], [-13.008, 0.0, -3.252], [-8.672, 4.599, -1.084], [-4.336, 4.599, -1.084], [0.0, 4.599, -1.084], [-13.008, 4.599, -1.084], [-6.504, 3.066, -1.084], [-2.168, 3.066, -1.084], [-15.176, 3.066, -1.084], [-10.84, 3.066, -1.084], [-6.504, 1.533, 1.084], [-2.168, 1.533, 1.084], [-15.176, 1.533, 1.084], [-10.84, 1.533, 1.084], [-4.336, 0.0, 1.084], [0.0, 0.0, 1.084], [-13.008, 0.0, 1.084], [-8.672, 0.0, 1.084], [-4.336, 4.599, 3.252], [0.0, 4.599, 3.252], [-13.008, 4.599, 3.252], [-8.672, 4.599, 3.252], [-2.168, 3.066, 3.252], [-15.176, 3.066, 3.252], [-10.84, 3.066, 3.252], [-6.504, 3.066, 3.252], [-2.168, 1.533, 5.42], [-15.176, 1.533, 5.42], [-10.84, 1.533, 5.42], [-6.504, 1.533, 5.42], [0.0, 0.0, 5.42], [-13.008, 0.0, 5.42], [-8.672, 0.0, 5.42], [-4.336, 0.0, 5.42], [-2.19, 3.078, 7.56], [-10.831, 3.091, 7.569], [-8.653, 4.593, 7.578], [-13.011, 4.613, 7.585], [-15.177, 3.08, 7.58], [-17.345, 4.605, 7.609], [-4.361, 4.592, 7.618], [-6.5, 3.02, 7.64], [-2.234, 1.442, 9.649], [-12.979, 0.086, 9.698], [-8.674, 6.134, 9.733], [-17.34, 0.072, 9.748], [-10.823, 1.574, 9.73], [-15.159, 1.594, 9.78], [-4.413, 6.02, 9.873], [-6.512, 1.504, 9.871], [-2.077, 3.084, 11.648], [-15.037, 3.299, 11.816], [-8.684, 4.557, 11.848], [-10.892, 3.114, 11.878], [-12.898, 4.862, 11.932], [-17.337, 4.699, 11.946], [-4.389, 4.361, 12.035], [-6.658, 2.835, 12.211], [-1.753, 1.662, 13.908], [-10.912, 1.988, 14.306], [-8.906, 5.457, 14.33], [-3.988, 5.377, 14.476], [-1.218, 5.154, 14.382], [-14.745, 3.004, 14.439], [-12.644, 5.76, 14.6], [-7.387, 1.588, 14.638], [-15.803, 5.597, 14.761], [-4.021, 1.899, 15.519], [-9.126, 3.424, 15.835], [-12.511, 3.472, 15.865], [-0.166, 0.938, 15.87], [-2.188, 3.445, 15.888], [-14.323, 0.986, 15.972], [-5.562, 0.226, 16.26], [-7.364, 4.747, 16.853], [-10.786, 4.836, 16.954], [-0.334, 4.848, 16.956], [-3.828, 4.719, 17.153], [-14.21, 4.846, 17.066], [-15.958, 1.963, 17.575], [-12.496, 1.702, 17.642], [-9.07, 1.803, 17.609], [-2.002, 1.719, 17.688], [-5.661, 1.948, 17.91], [-7.384, 0.418, 18.651], [-16.008, 4.166, 18.62], [-5.695, 4.217, 18.653], [-10.706, 0.378, 18.65], [-3.858, 0.486, 18.701], [-9.02, 4.108, 18.729], [-1.983, 4.138, 18.728], [-12.472, 4.091, 18.733], [-0.213, 0.471, 18.745], [-14.323, 0.47, 18.795], [-7.372, 2.717, 19.831], [-10.739, 2.688, 19.744], [-14.252, 2.765, 19.756], [-0.311, 2.724, 19.811], [-3.821, 2.841, 19.758], [-5.599, 5.854, 20.54], [-9.026, 5.8, 20.53], [-12.485, 5.849, 20.47], [-15.959, 5.795, 20.553], [-2.079, 5.87, 20.467], [-7.322, 1.048, 21.589], [-10.749, 1.054, 21.57], [-14.228, 1.051, 21.574], [-0.346, 1.043, 21.586], [-3.835, 1.079, 21.533], [-5.587, 3.526, 21.535], [-9.04, 3.524, 21.609], [-12.481, 3.529, 21.503], [-15.95, 3.514, 21.53], [-2.095, 3.552, 21.52], [-7.305, 4.892, 22.669], [-10.771, 4.895, 22.616], [-14.213, 4.896, 22.576], [-0.345, 4.882, 22.602], [-3.847, 4.919, 22.578], [-5.561, 1.853, 23.362], [-9.023, 1.836, 23.412], [-12.511, 1.826, 23.308], [-15.948, 1.824, 23.35], [-2.099, 1.83, 23.3], [-7.277, 0.493, 24.432], [-10.791, 0.464, 24.423], [-14.223, 0.458, 24.396], [-0.371, 0.474, 24.392], [-3.811, 0.482, 24.417], [-5.54, 4.169, 24.42], [-9.04, 4.159, 24.468], [-12.534, 4.114, 24.304], [-15.922, 4.143, 24.347], [-2.111, 4.135, 24.311]]}, "structure_relaxed_in_r2scan": {"lattice_angstrom": [[0.0, 6.132, 0.0], [-17.344, 0.0, 0.0], [-7.409, 0.213, 41.131]], "species": ["Ge", "Ge", "Ge", "Ge", "Ge", "Ge", "Ge", "Ge", "Ge", "Ge", "Ir", "Ir", "Ir", "Ir", "Ir", "Ir", "Ir", "Ir", "Ir", "Ir", "Ge", "Ge", "Ge", "Ga", "Ga", "Ga", "Sb", "Sb", "Sb", "Sb", "Ga", "Sb", "Sb", "Ga", "Sb", "Ga", "Sb", "Ga", "Ga", "Ga", "Sb", "Ga", "Ga", "Sb", "Sb", "Sb", "Ga", "Sb", "Sb", "Sb", "Sb", "Ga", "Ga", "Ga", "Ga", "Sb", "Sb", "Sb", "Sb", "Ga", "Ga", "Ga", "Ga", "Sb", "Sb", "Sb", "Sb", "Ga", "Ga", "Ga", "Ga", "Sb", "Sb", "Sb", "Sb", "Ga", "Ga", "Ga", "Ga", "Sb", "Sb", "Sb", "Sb", "Ga", "Ga", "Ga", "Ga", "Sb", "Sb", "Sb", "Sb", "Ga", "Ga", "Ga", "Ga", "Ga", "Ga", "Sb", "Sb", "Ga", "Sb", "Sb", "Ga", "Sb", "Ga", "Ga", "Ga", "Sb", "Sb", "Ga", "Sb", "Ga", "Ga", "Sb", "Ga", "Sb", "Sb", "Sb", "Ga", "Sb", "Sb", "Ga", "Ga", "Ga", "Sb", "Ga", "Sb", "Ga", "Ga", "Ir", "Ir", "Ir", "Ir", "Ir", "Ir", "Ge", "Ge", "Ge", "Ge", "Ge", "Ge", "Ge", "Ge", "Ge", "Ge", "Ir", "Ir", "Ir", "Ir", "Ir", "Ir", "Ir", "Ir", "Ir", "Ir", "Ge", "Ge", "Ge", "Ge", "Ge", "Ge", "Ge", "Ge", "Ge", "Ge", "Ir", "Ir", "Ir", "Ir", "Ir", "Ir", "Ir", "Ir", "Ir", "Ir", "Ge", "Ge", "Ge", "Ge", "Ge", "Ge", "Ge", "Ge", "Ge", "Ge", "Ir", "Ir", "Ir", "Ir", "Ir", "Ir", "Ir", "Ir", "Ir", "Ir"], "cartesian_positions_angstrom": [[-3.403, 2.532, -15.686], [-10.33, 2.52, -15.79], [-13.673, 2.503, -15.684], [-6.844, 2.522, -15.613], [-17.155, 2.602, -15.655], [-5.099, 5.581, -14.961], [-8.646, 5.575, -14.992], [-12.002, 5.512, -14.994], [-1.694, 5.722, -14.866], [-15.312, 5.657, -14.901], [-17.13, 0.803, -13.917], [-8.762, 3.162, -13.952], [-5.04, 3.293, -13.912], [-15.291, 3.313, -13.9], [-6.868, 0.749, -13.836], [-11.9, 3.288, -13.927], [-10.372, 0.816, -13.834], [-1.87, 3.338, -13.771], [-13.546, 0.895, -13.763], [-3.499, 0.859, -13.733], [-17.23, 4.492, -13.163], [-6.942, 4.548, -13.117], [-3.56, 4.789, -12.704], [-13.554, 4.76, -12.732], [-10.206, 4.746, -12.717], [-5.404, 1.729, -12.01], [-8.552, 1.458, -11.927], [-15.239, 1.693, -11.889], [-11.827, 1.694, -11.856], [-2.159, 1.793, -11.698], [-17.438, 0.231, -11.421], [-8.59, 4.594, -10.071], [-4.372, 4.828, -9.902], [-6.296, 2.921, -9.942], [-12.953, 4.789, -9.895], [-10.844, 3.182, -9.608], [-17.311, 4.518, -9.591], [-14.997, 3.152, -9.594], [-2.342, 3.244, -9.48], [-8.639, 6.02, -7.734], [-6.538, 1.572, -7.635], [-4.381, 6.182, -7.584], [-12.984, 6.142, -7.593], [-10.791, 1.493, -7.581], [-15.144, 1.524, -7.544], [-2.18, 1.517, -7.522], [-17.326, 0.045, -7.528], [-13.008, 4.599, -5.42], [-8.672, 4.599, -5.42], [-4.336, 4.599, -5.42], [0.0, 4.599, -5.42], [-10.84, 3.066, -5.42], [-6.504, 3.066, -5.42], [-2.168, 3.066, -5.42], [-15.176, 3.066, -5.42], [-10.84, 1.533, -3.252], [-6.504, 1.533, -3.252], [-2.168, 1.533, -3.252], [-15.176, 1.533, -3.252], [-8.672, 0.0, -3.252], [-4.336, 0.0, -3.252], [0.0, 0.0, -3.252], [-13.008, 0.0, -3.252], [-8.672, 4.599, -1.084], [-4.336, 4.599, -1.084], [0.0, 4.599, -1.084], [-13.008, 4.599, -1.084], [-6.504, 3.066, -1.084], [-2.168, 3.066, -1.084], [-15.176, 3.066, -1.084], [-10.84, 3.066, -1.084], [-6.504, 1.533, 1.084], [-2.168, 1.533, 1.084], [-15.176, 1.533, 1.084], [-10.84, 1.533, 1.084], [-4.336, 0.0, 1.084], [0.0, 0.0, 1.084], [-13.008, 0.0, 1.084], [-8.672, 0.0, 1.084], [-4.336, 4.599, 3.252], [0.0, 4.599, 3.252], [-13.008, 4.599, 3.252], [-8.672, 4.599, 3.252], [-2.168, 3.066, 3.252], [-15.176, 3.066, 3.252], [-10.84, 3.066, 3.252], [-6.504, 3.066, 3.252], [-2.168, 1.533, 5.42], [-15.176, 1.533, 5.42], [-10.84, 1.533, 5.42], [-6.504, 1.533, 5.42], [0.0, 0.0, 5.42], [-13.008, 0.0, 5.42], [-8.672, 0.0, 5.42], [-4.336, 0.0, 5.42], [-2.189, 3.078, 7.564], [-10.818, 3.096, 7.562], [-8.647, 4.602, 7.573], [-13.01, 4.604, 7.572], [-15.182, 3.082, 7.577], [-17.342, 4.611, 7.617], [-4.367, 4.588, 7.618], [-6.504, 3.022, 7.639], [-2.242, 1.412, 9.632], [-12.968, 0.094, 9.66], [-8.671, 6.133, 9.729], [-17.325, 0.071, 9.769], [-10.816, 1.577, 9.711], [-15.147, 1.604, 9.778], [-4.434, 6.021, 9.869], [-6.522, 1.516, 9.877], [-2.151, 3.084, 11.594], [-15.018, 3.273, 11.852], [-8.703, 4.543, 11.842], [-10.92, 3.11, 11.858], [-12.902, 4.888, 11.894], [-17.374, 4.626, 11.921], [-4.422, 4.402, 12.055], [-6.66, 2.845, 12.222], [-1.792, 1.704, 13.872], [-10.908, 1.99, 14.28], [-8.957, 5.489, 14.306], [-3.911, 5.325, 14.527], [-1.167, 5.179, 14.333], [-14.693, 2.951, 14.469], [-12.674, 5.687, 14.554], [-7.406, 1.588, 14.651], [-15.787, 5.57, 14.976], [-4.048, 1.836, 15.512], [-9.203, 3.444, 15.815], [-12.407, 3.489, 15.883], [-0.282, 0.971, 15.866], [-2.238, 3.48, 15.81], [-14.197, 0.963, 16.01], [-5.577, 0.158, 16.355], [-7.465, 4.779, 16.836], [-10.77, 4.941, 16.948], [-0.358, 4.852, 16.906], [-3.804, 4.718, 17.164], [-14.132, 4.822, 17.097], [-15.936, 1.898, 17.522], [-12.431, 1.725, 17.682], [-9.081, 1.852, 17.63], [-1.989, 1.792, 17.659], [-5.652, 1.958, 17.937], [-7.405, 0.446, 18.67], [-16.012, 4.129, 18.536], [-5.726, 4.27, 18.572], [-10.665, 0.412, 18.701], [-3.811, 0.523, 18.679], [-9.046, 4.119, 18.746], [-1.961, 4.15, 18.694], [-12.372, 4.097, 18.744], [-0.229, 0.462, 18.724], [-14.304, 0.454, 18.8], [-7.391, 2.735, 19.838], [-10.713, 2.684, 19.837], [-14.215, 2.774, 19.715], [-0.291, 2.708, 19.788], [-3.808, 2.867, 19.748], [-5.607, 5.862, 20.526], [-9.021, 5.782, 20.572], [-12.475, 5.847, 20.499], [-15.956, 5.756, 20.485], [-2.05, 5.881, 20.467], [-7.32, 1.063, 21.606], [-10.729, 1.043, 21.624], [-14.262, 1.051, 21.572], [-0.283, 1.052, 21.584], [-3.833, 1.099, 21.502], [-5.585, 3.543, 21.472], [-9.014, 3.519, 21.651], [-12.503, 3.512, 21.519], [-15.902, 3.505, 21.489], [-2.066, 3.548, 21.479], [-7.283, 4.899, 22.707], [-10.777, 4.872, 22.658], [-14.215, 4.914, 22.608], [-0.319, 4.865, 22.577], [-3.82, 4.934, 22.525], [-5.531, 1.856, 23.329], [-9.021, 1.828, 23.451], [-12.523, 1.829, 23.322], [-15.947, 1.809, 23.347], [-2.076, 1.834, 23.24], [-7.242, 0.49, 24.448], [-10.805, 0.461, 24.46], [-14.225, 0.464, 24.436], [-0.398, 0.43, 24.396], [-3.767, 0.469, 24.39], [-5.433, 4.171, 24.381], [-9.039, 4.157, 24.523], [-12.556, 4.129, 24.348], [-15.937, 4.117, 24.328], [-2.137, 4.128, 24.287]]}}], "notes_on_the_results": {"notes": ["the chemical potentials given are in the middle of the range that the two crystals allow; the search could add or remove atoms at those, as if from a reservoir, and the interface energy includes what that gained; had the two crystals been their only source, with pure elements left over, the same cells would give about 0.8 J/m², or less if those elements reacted in turn", "the calculated gap is 0.2 to 0.4 eV narrower than the measured one"]}, "run_times": ["structure search with the learned potential PET-MAD, 5 runs (130 to 216 atoms): 681 to 1,047 s each on 16 vCPUs (AMD EPYC).", "r²SCAN relaxation in our DFT code, 2 runs (147 to 158 atoms): 181 to 615 s each on 16 vCPUs (AMD EPYC, Intel Xeon).", "r²SCAN single point in our DFT code (147 atoms): 654 s on 16 vCPUs (AMD EPYC).", "r²SCAN relaxation in our DFT code, 2 runs (195 to 216 atoms): 314 to 840 s each on 60 vCPUs (AMD EPYC).", "r²SCAN single point in our DFT code, 3 runs (158 to 216 atoms): 179 to 274 s each on 60 vCPUs (AMD EPYC)."]}